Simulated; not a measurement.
{"formula": "MgHfWO6", "space_group": "P4_2nm", "property": "infrared spectrum", "method": {"name": "r²SCAN, from the harmonic vibrations at Γ and the Born charges", "program": "dft", "known_error": "In our tests of r²SCAN on 200 measured infrared and Raman lines of 41 crystals, half of the frequencies were within 1.6% and nine in ten within 7%, soft ones worst, but no intensity was compared with a measurement."}, "notes": ["By symmetry, the optical modes are 3B1 + 9B2, seen in Raman spectra alone; 8A1 + 14E, seen in both Raman and infrared spectra; and 3A2, seen in neither.", "Only a few kinds of bond are examined in naming a mode's motion, so it may also stretch others.", "The lines are at their harmonic, transverse frequencies. Stability away from Γ wasn't calculated. Intensities are areas, averaged over directions and for a mole of the formula as it's written. A relative one has the largest as 100, and is null where symmetry forbids the line. Brackets give the direction of the field that is absorbed. Only the main shares of the kinetic energy are given.", "The values leave out spin–orbit coupling.", "The remaining notes are on the crystal's structure and ground state.", "The gap in r²SCAN is typically 20 to 30% too narrow, by our tests."], "caution": "Some of these results are doubtful; see the notes after them.", "values": {"infrared_active_lines": 22, "strongest_line_cm-1": 316, "its_intensity_km_per_mol": 3052, "total_intensity_km_per_mol": 12920, "highest_polar_longitudinal_frequency_cm-1": 877, "lines": [{"frequency_cm-1": 45, "symmetry": "E (⊥ c)", "relative_intensity": 0, "raman_active": true, "kinetic_energy": "Hf 59%, W 39%"}, {"frequency_cm-1": 126, "symmetry": "B2", "relative_intensity": null, "raman_active": true, "kinetic_energy": "Hf 54%, W 34%"}, {"frequency_cm-1": 132, "symmetry": "B1", "relative_intensity": null, "raman_active": true, "kinetic_energy": "O 100%"}, {"frequency_cm-1": 138, "symmetry": "E (⊥ c)", "relative_intensity": 6, "raman_active": true, "kinetic_energy": "W 34%, Hf 30%, O 24%"}, {"frequency_cm-1": 155, "symmetry": "E (⊥ c)", "relative_intensity": 15, "raman_active": true, "kinetic_energy": "Hf 45%, O 23%, W 19%"}, {"frequency_cm-1": 192, "symmetry": "A2", "relative_intensity": null, "raman_active": false, "kinetic_energy": "O 100%"}, {"frequency_cm-1": 204, "symmetry": "B2", "relative_intensity": null, "raman_active": true, "kinetic_energy": "W 51%, Hf 34%, O 15%"}, {"frequency_cm-1": 219, "symmetry": "A1 (∥ c)", "relative_intensity": 20, "raman_active": true, "kinetic_energy": "Hf 61%, W 22%, O 17%"}, {"frequency_cm-1": 231, "symmetry": "A2", "relative_intensity": null, "raman_active": false, "kinetic_energy": "O 100%"}, {"frequency_cm-1": 234, "symmetry": "E (⊥ c)", "relative_intensity": 0, "raman_active": true, "kinetic_energy": "O 48%, Mg 35%"}, {"frequency_cm-1": 252, "symmetry": "E (⊥ c)", "relative_intensity": 86, "raman_active": true, "kinetic_energy": "O 61%, W 35%"}, {"frequency_cm-1": 285, "symmetry": "E (⊥ c)", "relative_intensity": 19, "raman_active": true, "kinetic_energy": "Mg 54%, O 41%"}, {"frequency_cm-1": 299, "symmetry": "E (⊥ c)", "relative_intensity": 3, "raman_active": true, "kinetic_energy": "O 85%"}, {"frequency_cm-1": 316, "symmetry": "A1 (∥ c)", "relative_intensity": 100, "raman_active": true, "kinetic_energy": "O 65%, W 34%"}, {"frequency_cm-1": 320, "symmetry": "E (⊥ c)", "relative_intensity": 7, "raman_active": true, "kinetic_energy": "Mg 58%, O 21%"}, {"frequency_cm-1": 324, "symmetry": "B1", "relative_intensity": null, "raman_active": true, "kinetic_energy": "O 100%"}, {"frequency_cm-1": 361, "symmetry": "B2", "relative_intensity": null, "raman_active": true, "kinetic_energy": "Mg 81%"}, {"frequency_cm-1": 366, "symmetry": "A1 (∥ c)", "relative_intensity": 7, "raman_active": true, "kinetic_energy": "Mg 93%"}, {"frequency_cm-1": 398, "symmetry": "E (⊥ c)", "relative_intensity": 1, "raman_active": true, "kinetic_energy": "O 93%"}, {"frequency_cm-1": 414, "symmetry": "B1", "relative_intensity": null, "raman_active": true, "kinetic_energy": "O 100%"}, {"frequency_cm-1": 426, "symmetry": "B2", "relative_intensity": null, "raman_active": true, "kinetic_energy": "O 92%"}, {"frequency_cm-1": 431, "symmetry": "E (⊥ c)", "relative_intensity": 8, "raman_active": true, "kinetic_energy": "O 95%"}, {"frequency_cm-1": 439, "symmetry": "A2", "relative_intensity": null, "raman_active": false, "kinetic_energy": "O 100%"}, {"frequency_cm-1": 458, "symmetry": "E (⊥ c)", "relative_intensity": 12, "raman_active": true, "kinetic_energy": "O 97%"}, {"frequency_cm-1": 470, "symmetry": "A1 (∥ c)", "relative_intensity": 2, "raman_active": true, "kinetic_energy": "O 99%"}, {"frequency_cm-1": 529, "symmetry": "E (⊥ c)", "relative_intensity": 37, "raman_active": true, "kinetic_energy": "O 93%", "motion": "stretches W–O"}, {"frequency_cm-1": 530, "symmetry": "B2", "relative_intensity": null, "raman_active": true, "kinetic_energy": "O 93%"}, {"frequency_cm-1": 551, "symmetry": "E (⊥ c)", "relative_intensity": 83, "raman_active": true, "kinetic_energy": "O 99%", "motion": "stretches W–O"}, {"frequency_cm-1": 552, "symmetry": "A1 (∥ c)", "relative_intensity": 4, "raman_active": true, "kinetic_energy": "O 100%"}, {"frequency_cm-1": 611, "symmetry": "B2", "relative_intensity": null, "raman_active": true, "kinetic_energy": "O 97%"}, {"frequency_cm-1": 615, "symmetry": "E (⊥ c)", "relative_intensity": 0, "raman_active": true, "kinetic_energy": "O 98%", "motion": "stretches W–O"}, {"frequency_cm-1": 645, "symmetry": "A1 (∥ c)", "relative_intensity": 0, "raman_active": true, "kinetic_energy": "O 99%", "motion": "stretches W–O"}, {"frequency_cm-1": 666, "symmetry": "B2", "relative_intensity": null, "raman_active": true, "kinetic_energy": "O 95%", "motion": "stretches W–O"}, {"frequency_cm-1": 683, "symmetry": "A1 (∥ c)", "relative_intensity": 10, "raman_active": true, "kinetic_energy": "O 99%", "motion": "stretches W–O"}, {"frequency_cm-1": 767, "symmetry": "B2", "relative_intensity": null, "raman_active": true, "kinetic_energy": "O 90%", "motion": "stretches W–O"}, {"frequency_cm-1": 867, "symmetry": "A1 (∥ c)", "relative_intensity": 2, "raman_active": true, "kinetic_energy": "O 100%", "motion": "stretches W–O"}, {"frequency_cm-1": 883, "symmetry": "B2", "relative_intensity": null, "raman_active": true, "kinetic_energy": "O 99%", "motion": "stretches W–O"}]}, "structure": {"cell": {"a": 4.739, "c": 9.233}, "sites": [["Mg", "2a", 0, 0, 0], ["Hf", "2a", 0, 0, 0.3316], ["W", "2a", 0, 0, 0.6671], ["O", "4c", 0.1904, 0.1904, 0.5132], ["O", "4c", 0.1922, 0.1922, 0.8213], ["O", "4c", 0.2121, 0.2121, 0.17]], "relaxed_in": "r²SCAN", "starting_structure": "a calculated one from the Alexandria database"}, "ground_state": {"method": "r²SCAN", "program": "dft", "energy_above_hull_meV_per_atom": 66, "magnetic_order": "none"}, "notes_on_the_results": {"notes": ["The second strongest line, at 252 cm⁻¹, is 86% as strong as the strongest, so a small error could make them change places.", "The Born charges, as means over directions and each element's atoms, are 2.43 for Mg, 5.93 for Hf, 7.80 for W and −2.69 for O. A line's dipole needn't follow from the mean Born charges, since their principal values run from −5.24 to −1.25 for O."]}, "run_times": {"this_property": ["r²SCAN DFPT Γ-point phonons, permittivity and Born charges with their ground state (18 atoms, 64 k-points, further k-points of its own for the field's response): 38 s on 16 vCPUs (AMD EPYC)."]}}